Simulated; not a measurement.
{"formula": "FeAlSb6", "space_group": "C2/m", "property": "Mössbauer parameters", "of": {"nucleus": "121Sb"}, "method": {"name": "r²SCAN+rVV10", "program": "dft", "known_error": "In our tests its isomer shifts missed 16 measured ones by 0.5 mm/s on average, and its quadrupole couplings missed 83 measured ones of various elements, three of them Sb's, by 10% in the median."}, "notes": ["The parameters are for atoms at rest. Velocities are for the γ ray of 37.13 keV. The coupling is eQVzz, for the ground level's tabulated quadrupole moment Q of −543 mb (Stone, IAEA, INDC(NDS)-0833, 2021). A site's number counts its element's sites in the structure's order.", "The hyperfine field rests on the calculated magnetic order, leaves out its orbital and dipolar parts, and isn't given as a value. At Sb in Pd₂MnSb it was 15% too large (Phys. Rev. C 13, OSTI 7362589).", "The isomer shift is against InSb, from the density at the nucleus by a straight line that is fitted to the measured shifts of 16 sites. In our tests that line put InSb itself at +0.47 mm/s, and not at zero. How well it ranks similar crystals hasn't been tested.", "Spin–orbit coupling is left out, which can move the gradients at and beside Sb. In our tests it moved some heavy elements' by next to nothing, and Bi's in Bi₂Se₃ by over half.", "The gradients are those of the magnetic state, whose order, uneven filling of the orbitals or slight distortion can give a site a gradient or an asymmetry that the structure's symmetry forbids.", "Where the asymmetry is near 1, the signs and Vzz's axis say little.", "The remaining notes are on the crystal's structure and ground state.", "r²SCAN puts the magnetic metals Cr, Fe and Co too low in energy beside many of their compounds, so one that has been made can seem unstable, most of all where that element is among its competing phases.", "r²SCAN+rVV10 can give a metal moments that are too large, or that the real one lacks, and can choose the wrong order."], "structure": {"cell": {"a": 13.221, "b": 9.381, "c": 9.424, "beta": 134.55}, "sites": [["Fe", "4e", 0.25, 0.25, 0], ["Al", "4f", 0.25, 0.25, 0.5], ["Sb", "4i", 0.146, 0, 0.2903], ["Sb", "4i", 0.1563, 0, 0.9847], ["Sb", "8j", 0.0164, 0.3423, 0.6684], ["Sb", "8j", 0.1572, 0.348, 0.1414]], "relaxed_in": "r²SCAN+rVV10", "starting_structure": "a calculated one from the Alexandria database"}, "values": {"sites": {"Sb1": {"isomer_shift_mm_per_s": -0.75, "quadrupole_coupling_mm_per_s": 6.93, "Vzz_1e21_V_per_m2": -15.8, "asymmetry": 0.95, "Vzz_axis": "along b", "contact_hyperfine_field_T": null}, "Sb2": {"isomer_shift_mm_per_s": -1.07, "quadrupole_coupling_mm_per_s": 11.77, "Vzz_1e21_V_per_m2": -26.8, "asymmetry": 0.64, "Vzz_axis": "along b", "contact_hyperfine_field_T": null}, "Sb3": {"isomer_shift_mm_per_s": -1.0, "quadrupole_coupling_mm_per_s": 9.1, "Vzz_1e21_V_per_m2": -20.8, "asymmetry": 0.64, "Vzz_axis": "at 29° to its shortest bond (to Fe)", "contact_hyperfine_field_T": null}, "Sb4": {"isomer_shift_mm_per_s": -1.07, "quadrupole_coupling_mm_per_s": 8.6, "Vzz_1e21_V_per_m2": -19.6, "asymmetry": 0.7, "Vzz_axis": "at 23° to its shortest bond (to Fe)", "contact_hyperfine_field_T": null}}, "mean_isomer_shift_mm_per_s": -0.99}, "ground_state": {"method": "r²SCAN+rVV10", "program": "dft", "energy_above_hull_meV_per_atom": 116, "magnetic_order": "antiferromagnetic"}, "notes_on_the_results": {"notes": ["At Sb1 the calculation gives a contact hyperfine field of zero.", "At Sb2 the calculation gives a contact hyperfine field of zero.", "At Sb3 the calculation gives a contact hyperfine field of size 4.3 T.", "At Sb4 the calculation gives a contact hyperfine field of size 3.9 T.", "By Löwdin's projections, Sb2's valence shell holds 1.73 s and 3.24 p electrons, of which the p orbital along the axis of Vzz holds 1.25 electrons, and the two across it 0.99 each on average; Sb3's valence shell holds 1.67 s and 3.30 p electrons, of which the p orbital along the axis of Vzz holds 1.21 electrons, and the two across it 1.04 each on average; Sb4's valence shell holds 1.68 s and 3.30 p electrons, of which the p orbital along the axis of Vzz holds 1.21 electrons, and the two across it 1.05 each on average. These counts move charge from anions to cations, so they compare only between sites with like neighbours, and to about 0.03 electron. In our tests such counts followed large changes of a gradient, but not always those of about 10%. In a few test crystals an s electron was worth about −19 mm/s of shift, and a p electron +1."]}, "run_times": {"this_property": ["r²SCAN+rVV10 single point with electric field gradients, 2 runs (32 atoms, spin-polarised): 8.4 min (128 k-points) and 9.9 min (72 k-points) on 16 vCPUs (Intel Xeon).", "r²SCAN+rVV10 single point (32 atoms, 108 k-points, spin-polarised): 13 min on 16 vCPUs (Intel Xeon).", "Together these used 8.2 vCPU-hours."]}}